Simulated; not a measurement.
{"formula": "Ba4Zr3O10", "space_group": "I4/mmm", "property": "point defect", "of": {"defect": "Ni on Zr's site", "site": ["Zr", "4e", 0, 0, 0.1399]}, "method": {"name": "r²SCAN supercell at one k-point, searched from several starting structures in PBEsol, corrected for its size, and set against HSE06's band edges", "program": "VASP 6.6.1, with our DFT code for the band edges and the permittivity, and pydefect 0.10.1 for the correction", "known_error": "Twenty-nine levels of Ti to Cu, nearly all in tetrahedral semiconductors, were 0.2 eV from measured ones on average, but both in gaps of over 3.5 eV were 0.8 too high; formation energies were 0.5 eV off for Schottky and Frenkel pairs, nearly all in halides, and a like calculation of neutral oxygen vacancies was 0.8 eV off."}, "notes": ["Only the nearest neighbours are listed, so longer bonds may be left out.", "The remaining notes are on the crystal's structure and ground state.", "The gap in r²SCAN is typically 20 to 30% too narrow, by our tests."], "caution": "Some of these results are doubtful; see the notes after them.", "structure": {"cell": {"a": 4.204, "c": 30.258}, "sites": [["Ba", "4e", 0, 0, 0.2963], ["Ba", "4e", 0, 0, 0.4311], ["Zr", "2a", 0, 0, 0], ["Zr", "4e", 0, 0, 0.1399], ["O", "4c", 0, 0.5, 0], ["O", "4e", 0, 0, 0.0695], ["O", "4e", 0, 0, 0.2089], ["O", "8g", 0, 0.5, 0.139]], "relaxed_in": "r²SCAN", "starting_structure": "a calculated one from the Alexandria database"}, "values": {"stable_charges": null, "transition_levels": null, "formation_energy_with_fermi_level_at_valence_band_top_eV": null, "formation_energy_with_fermi_level_in_mid_gap_eV": null}, "ground_state": {"method": "r²SCAN", "program": "our DFT code", "energy_above_hull_meV_per_atom": 0, "magnetic_order": "none"}, "notes_on_the_results": {"notes": ["Charges from +2 to −4 were calculated, in a supercell of 85 atoms whose images lie 9.4 Å apart. There, at one mean-value k-point, away from Γ, VASP relaxed 36 defect structures with PBEsol, and then, with r²SCAN, the best at each charge that the defect held. A relaxation stops, often at its first step in the second functional, once it is predicted to gain under 4 meV more in the first or 8 meV in the second, and that gain is counted. One that runs out of steps may have up to 50 meV left. The size correction (after Kumagai and Oba) uses a static permittivity of 28 to 47 by axis. Of two sites it is on the one that is lowest at a charge of −2, by 0.09 eV in PBEsol. Its other charges were started only there, and on another site its levels may differ.", "The band edges are HSE06's, by our DFT code, 4.7 eV apart. Aligned by the mean electrostatic potential, HSE06's valence-band top lies 0.72 eV below r²SCAN's, and its conduction-band bottom 0.28 eV above r²SCAN's, whose gap is 3.69 eV with the supercell's settings. Unless it is said below, a deep level stays put while those edges move, so its depth changes by that edge's shift.", "The defect's levels aren't settled, since at a charge of −3 and −4 a run didn't finish or didn't settle.", "The study goes on without counting those runs of the defect, so none of the numbers below is settled. That leaves no calculated state at a charge of −3, though one there may be stable. It may lie far lower, so any formation energy below may be far too high, and any charge beyond those that were calculated is a guess. As the Fermi level rises through the gap, the defect's charge goes from +2 to 0, then −1, then −2. (+2/0) lies 0.62 eV above the valence-band top and 4.07 eV below the conduction-band bottom. It takes more than one electron at once (negative U), and there the charge +1 lies 0.57 eV higher. (0/−1) lies 1.71 eV above the valence-band top and 2.98 eV below the conduction-band bottom. (−1/−2) lies 2.01 eV above the valence-band top and 2.67 eV below the conduction-band bottom.", "At a charge of −2, with two unpaired electrons and 82% of the atoms' spin on one Ni, it has 6 O at 2.12 to 2.19 Å, where Zr had 6 O at 2.09 to 2.13 Å. At a charge of −1, with one unpaired electron and 74% of the atoms' spin on one Ni, it has 6 O at 1.95 to 2.09 Å, where Zr had 6 O at 2.09 to 2.13 Å. At a charge of 0, it has 6 O at 1.95 to 1.98 Å, where Zr had 6 O at 2.09 to 2.13 Å. At a charge of +2, it has 6 O at 1.85 to 1.97 Å, where Zr had 6 O at 2.09 to 2.13 Å, and lies 0.3 Å off the site, and 2 O atoms have moved 0.7 to 0.9 Å off their sites, and two O have formed a bond of 1.47 Å.", "Formation energy, not settled: 0.37 eV with the Fermi level in mid-gap (0.10 eV at the valence-band top and −4.32 eV at the conduction-band bottom), under the conditions of growth that favour the defect most, with chemical potentials, counted from the elements at 0 K, of −1.01 eV for Ni and −9.20 eV for Zr, in equilibrium with solid Ba₃Zr₂O₇ from the Materials Project and solid BaNiO₃ from the Materials Project. Where the energy is below zero, the defect would form until it had moved the Fermi level.", "At a charge of −1 the defect can capture an electron from the conduction-band bottom, which frees 2.67 eV. Its luminescence isn't settled, since its levels aren't, so these numbers are only for information. The atoms then move, by 1.9 amu^½ Å in mass-weighted distance, and give 1.00 eV to phonons, so the emission peaks at 1.68 eV. Of that relaxation, 0.28 eV is the correction for the cell's size, mostly for the ions' polarisation beyond it. The motion and its forces are only those within the cell. By the forces that set off that motion, the phonons' mean energy is 65 meV, and so the Huang–Rhys factor is 15. That makes the band 0.60 eV wide at half its height in the cold, and 0.65 eV at 300 K. The two states' parabolas cross 0.71 eV up, which is the classical barrier to capture without light. Any error in HSE06's gap passes into these energies.", "At a charge of −3 and −4 at least one starting structure didn't settle, or rearranged the whole cell, and is left out. Where Ni has a partly filled d or f shell, its levels are less sure, since r²SCAN misplaces such a shell."]}, "run_times": {"this_property": ["Our DFT code, r²SCAN single point (17 atoms, 49 k-points): 16 s on 4 vCPUs (Intel Xeon Platinum 8124M).", "Our DFT code, HSE06 single point with band energies (17 atoms, 25 k-points, bands at 3 k-points): 31 s on 16 vCPUs (AMD EPYC).", "Our DFT code, r²SCAN single point with band energies (17 atoms, 81 k-points, bands at 4 k-points): 5 s on 16 vCPUs (AMD EPYC).", "Our DFT code, r²SCAN DFPT Γ-point phonons, permittivity and Born charges with their ground state (17 atoms, 49 k-points, further k-points of its own for the field's response): 30 s on 16 vCPUs (AMD EPYC).", "pydefect, finite-size charge corrections, 39 runs: 2 to 4 s each on 4 vCPUs, summing to 98 s.", "Its runs, timed or not, include those on the perfect crystal, and any on an element, but not those behind its hull of competing phases."]}}